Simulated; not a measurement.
{"formula": "Zr4AgN2", "space_group": "Cmcm", "property": "orbital make-up of the electronic states", "method": {"name": "r²SCAN, with Löwdin's projections of the states", "program": "our DFT code", "known_error": "In our tests on 61 crystals, our DFT code and VASP agreed within 0.05 eV on a centre and 1 point on a share nine times in ten, but another choice of orbitals often changes a share by 10 to 60% of itself, and typically moves a centre by 0.1 eV, or by 0.3 for an early metal's d and 0.7 for a metal's p."}, "notes": ["Our DFT code projects the states on free atoms' orbitals, made orthogonal by Löwdin's method, and our own script averages over energy, so counts and shares are approximate.", "A shell's centre is the mean energy of the middle 80% of its filled states, over all its element's atoms, and its marks are the means around their 10% and 90% points. Its count includes its share of the bonds, so a formally empty shell has one too.", "What a shell has below the lowest energy that is counted, as in the 2s bands of N, O and F, is left out, so its count can be short.", "Energies are from the Fermi level, and states are counted down to −12 eV. A shell may have gaps between its marks, so its centre is a mean and needn't be a level. Weight in a distant band can pull a mark far out, and the centre too.", "Densities of states are of both spins, and are converged to about 5%, except beside narrow peaks and in dips. Those at the Fermi level are averaged over about 0.1 eV, so beside a steep edge they take in its tail.", "The rest of the states lies in shells that aren't named, such as most elements' outer s, or in no orbital, as between the atoms. Most metals' empty p shells aren't projected on, so their neighbours' counts and shares take in part of that weight."], "values": {"filled_shells": {"Zr 4d": {"electrons_per_atom": 2.8, "centre_eV": -2.3, "lower_mark_eV": -5.6, "upper_mark_eV": -0.4}, "Ag 4d": {"electrons_per_atom": 9.6, "centre_eV": -5.62, "lower_mark_eV": -6.0, "upper_mark_eV": -4.9}, "N 2p": {"electrons_per_atom": 4.1, "centre_eV": -4.67, "lower_mark_eV": -5.8, "upper_mark_eV": -3.5}}, "states_at_the_fermi_level_per_eV_per_atom": 0.35, "mean_states_per_eV_per_atom_in_ranges_from_the_fermi_level": {"−1.5 to 0 eV": 0.69, "−0.3 to 0 eV": 0.51, "0 to 0.3 eV": 0.29, "0 to 1.5 eV": 0.41}, "shares_at_the_fermi_level_percent": {"Zr 4d": 81, "N 2p": 6, "Ag 4d": 3, "the rest": 10}, "states_at_the_fermi_level_per_eV_per_atom_of_its_element": {"Zr 4d": 0.49, "Ag 4d": 0.075, "N 2p": 0.068}}, "structure": {"cell": {"a": 3.346, "b": 11.317, "c": 11.877}, "sites": [["Zr", "4a", 0, 0, 0], ["Zr", "4c", 0, 0.4194, 0.25], ["Zr", "8f", 0, 0.2578, 0.603], ["Ag", "4c", 0, 0.115, 0.25], ["N", "8f", 0, 0.3678, 0.0613]], "relaxed_in": "r²SCAN", "starting_structure": "a calculated one from the Alexandria database"}, "ground_state": {"method": "r²SCAN", "program": "our DFT code", "energy_above_hull_meV_per_atom": 32, "magnetic_order": "none"}, "notes_on_the_results": {"notes": ["Within 1.5 eV of the Fermi level the density of states, per eV and atom and averaged over about 0.1 eV, is highest (0.90) at −1.10 eV. It stays above half of that from −1.78 to −0.12 eV, which reaches beyond those 1.5 eV. Within 1.5 eV of the Fermi level it is lowest (0.27) at +0.25 eV."]}, "run_times": {"this_property": ["Our DFT code, r²SCAN single point with density of states (14 atoms, 363 k-points, 2,400-point k-mesh for the density of states): 58 s on 16 vCPUs (AMD EPYC)."]}}